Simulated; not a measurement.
{"formula": "Ba2Pd2Ga", "space_group": "C2/c", "property": "plasma frequency and Fermi velocity", "method": {"name": "r²SCAN", "program": "The DFT code and BoltzTraP2 26.3.1", "known_error": "In our tests on 28 metals, its plasma frequencies missed the measured ones by 13% in the median and were mostly too high, most of all in the magnets Fe and FeSn, at 1.7 and 2.6 times the measured."}, "notes": ["BoltzTraP2 interpolated the bands from 1543 irreducible k-points. The sums over the Fermi surface are at 300 K, without spin–orbit coupling. The plasma frequency is Drude's, unscreened. All electrons are taken to have one mean free path λ, which isn't calculated. Correlations that make electrons heavier are left out."], "structure": {"cell": {"a": 10.561, "b": 6.292, "c": 8.205, "beta": 103.29}, "sites": [["Ba", "8f", 0.1498, 0.1324, 0.1468], ["Pd", "8f", 0.1208, 0.3753, 0.5052], ["Ga", "4e", 0, 0.613, 0.25]], "relaxed_in": "r²SCAN", "starting_structure": "a calculated one from the Alexandria database"}, "values": {"plasma_frequency_eV": 2.25, "rms_fermi_velocity_1e5_m_per_s": 4.31, "resistivity_times_mean_free_path_1e-16_ohm_m2": 45.8, "lowest_plasma_frequency_eV": 1.51, "highest_plasma_frequency_eV": 3.0, "resistivity_times_mean_free_path_along_best_axis_1e-16_ohm_m2": 27.5, "resistivity_times_mean_free_path_along_worst_axis_1e-16_ohm_m2": 83.4}, "ground_state": {"method": "r²SCAN", "program": "dft", "energy_above_hull_meV_per_atom": 23, "magnetic_order": "none"}, "notes_on_the_results": {"notes": ["The plasma frequency is 3.00 eV at 21° from c, 1.95 at 8° from [101] and 1.51 along b, with a root mean square of 2.25. On their own k-mesh, these sums have 0.28 states per eV and atom at the Fermi level.", "The resistivity times λ is 27.5 × 10⁻¹⁶ Ω m² at 21° from [10−1], 58.4 at 6° from [101] and 83.4 along b, with a harmonic mean of 45.8."]}, "run_times": {"this_property": ["r²SCAN single point with band energies, 8 runs (10 atoms, 192 k-points): from 12 s (bands at 85 k-points) to 43 s (bands at 771 k-points) on 16 vCPUs (Intel Xeon), summing to 4.3 min.", "BoltzTraP2, band interpolation and Boltzmann transport, 4 runs (10 atoms, 6 bands): from 2 s (85 irreducible k-points) to 12 s (1,543 irreducible k-points) on 4 vCPUs (AMD EPYC), summing to 19 s.", "Together these used 71 vCPU-minutes."]}}